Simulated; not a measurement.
{"material": "ScPt₃ on 3C-SiC(001)", "family": "contacts to silicon carbide", "design": {"semiconductor": "3C-SiC", "face": "(001)", "contact": "ScPt3"}, "name": "ScPt₃ on 3C-SiC(001)", "semiconductor": "3C-SiC", "semiconductor_face": "(001)", "contact": "ScPt3", "contact_structure": "relaxed from COD 1523300", "contact_space_group": "Pm-3m", "spin": "none, so any magnetic order is left out", "terminating_element": null, "segregated_element": null, "method": "Periodic cells of alternating semiconductor and contact, each with two interfaces and its own orientation of the contact, which takes the strain. The learned potential PET-MAD chose each cell's endings and arrangement. Our DFT code then relaxed all but the semiconductor's middle in r²SCAN (PAW, 480 eV). A barrier joins r²SCAN's Fermi level to the bulk's HSE06 band edges through the electrostatic potential in that middle, with spin–orbit coupling in the valence edge. It and the interface energy are means of the cell's two interfaces. The interface energy is against the bulk semiconductor and the strained contact, whose strain energy is the learned potential's, at the chemical potentials given, which are in the middle of any range that is left free, and against the pure element for any added atoms. That with no reservoir has each cell at the potentials that favour it least, of those that the two crystals allow. A relaxation has settled once its forces are under 0.12 eV/Å and the next step promises under 0.03 eV, or once they are under 0.35 eV/Å and two steps have gained under 0.03 eV.", "check_against_measurements": {"summary": "This method failed its comparison with measurements on such contacts. Against 8 published barriers of cleanly laid or reacted contacts on bare 6H-SiC, it was 0.39 eV off (root mean square), and 0.18 eV too high on average. Seven more, on oxygen-covered 3C-SiC, were 0.71 eV too low. Over all 15, the difference between two contacts was 0.51 eV off, which is worse than the 0.41 eV of predicting none, and had the right sign in only 12 of 23 pairs that differ by 0.2 eV or more. Most compounds, and interface energies, are unchecked. The calculated gaps are 0.11 to 0.14 eV under the measured ones in Hara's thesis (Kyoto University). So these values are this method's, and aren't known to be a real contact's.", "properties": {}}, "notes": ["with one cell, the barrier is that of the arrangement found, and another search could give a different one", "every interface is clean and at 0 K; the search lets the outer 3 to 4 Å of each crystal mix, which for a reactive metal can take up most or all of the contact, as that may be only 11 Å thick", "the search is short and can miss the lowest arrangement, and the barriers have no image lowering or band bending", "the k-mesh is shifted to leave out the zone's centre, so states at a band's very edge aren't sampled; a negative barrier means that the Fermi level lies in the band, and its size is rough", "VASP supplied the band edges' small steps from the k-mesh to the true extrema, and the spin–orbit shift"], "electron_barrier_eV": 0.81, "hole_barrier_eV": 1.41, "hse06_band_gap_eV": 2.22, "interface_energy_J_per_m2": 1.2, "interface_energy_with_no_reservoir_J_per_m2": 2.1, "values_are": "means over the cells", "cells_without_a_result": 0, "barrier_standard_error_eV": 0.27, "barrier_standard_error_is": "from the 0.27 eV by which such a contact's cells usually scatter", "chemical_potentials_against_the_elements_eV": {"Si": -0.36, "C": -0.36, "Sc": -2.26, "Pt": -0.75}, "cells": [{"contact_face": "(100)", "contact_strains_percent": [-2.1, -2.1], "area_angstrom2": 75.8, "formula": "C80Pt52Sc15Si89", "electron_barrier_eV": 0.81, "hole_barrier_eV": 1.41, "interface_energy_J_per_m2": 1.2, "k_mesh": [4, 4, 1], "largest_force_eV_per_angstrom": 0.078, "relaxation_settled": true, "thickest_mixed_layer_angstrom": 0.7, "contact_atoms": 67, "contact_atoms_over_3.6_angstrom_from_the_semiconductors": 46, "structure_from_the_learned_potential": {"lattice_angstrom": [[6.157, 6.157, 0.0], [-6.157, 6.157, 0.0], [1.541, 1.533, 38.21]], "species": ["Sc", "Sc", "Pt", "Pt", "Sc", "Sc", "Sc", "Pt", "Pt", "Pt", "Pt", "Pt", "Pt", "Pt", "Pt", "Pt", "Pt", "Pt", "Pt", "Si", "Si", "Si", "Si", "Si", "Si", "Si", "Si", "C", "C", "C", "C", "C", "C", "C", "C", "Si", "Si", "Si", "Si", "Si", "Si", "Si", "Si", "C", "C", "C", "C", "C", "C", "C", "C", "Si", "Si", "Si", "Si", "Si", "Si", "Si", "Si", "C", "C", "C", "C", "C", "C", "C", "C", "Si", "Si", "Si", "Si", "Si", "Si", "Si", "Si", "C", "C", "C", "C", "C", "C", "C", "C", "Si", "Si", "Si", "Si", "Si", "Si", "Si", "Si", "C", "C", "C", "C", "C", "C", "C", "C", "Si", "Si", "Si", "Si", "Si", "Si", "Si", "Si", "C", "C", "C", "C", "C", "C", "C", "C", "Si", "Si", "Si", "Si", "Si", "Si", "Si", "Si", "C", "C", "C", "C", "C", "C", "C", "C", "Si", "Si", "Si", "Si", "Si", "Si", "Si", "Si", "C", "C", "C", "C", "C", "C", "C", "C", "Si", "Si", "Si", "Si", "Si", "Si", "Si", "Si", "C", "C", "C", "C", "C", "C", "C", "C", "Si", "Si", "Si", "Si", "Si", "Si", "Si", "Si", "C", "C", "C", "C", "C", "C", "C", "C", "Si", "Si", "Si", "Si", "Si", "Si", "Si", "Si", "Pt", "Pt", "Pt", "Pt", "Pt", "Pt", "Pt", "Pt", "Si", "Pt", "Pt", "Pt", "Sc", "Pt", "Pt", "Sc", "Sc", "Sc", "Sc", "Pt", "Pt", "Pt", "Pt", "Pt", "Pt", "Pt", "Pt", "Pt", "Pt", "Sc", "Sc", "Sc", "Sc", "Sc", "Pt", "Pt", "Pt", "Pt", "Pt", "Pt", "Pt", "Pt", "Pt", "Pt", "Pt", "Pt", "Pt", "Pt", "Pt"], "cartesian_positions_angstrom": [[2.113, 8.083, -14.477], [0.978, 4.242, -14.472], [-4.022, 8.009, -14.525], [0.95, 10.473, -14.526], [-1.534, 9.241, -14.411], [-0.411, 0.576, -14.357], [-2.656, 5.592, -14.352], [3.329, 5.619, -14.497], [-0.242, 6.709, -14.499], [-1.535, 3.086, -14.359], [-4.616, 6.163, -12.583], [-3.097, 3.989, -12.136], [0.023, 2.178, -12.136], [-0.058, 4.996, -12.083], [3.138, 7.332, -12.082], [-2.868, 8.036, -12.073], [-0.21, 10.452, -12.076], [3.079, 4.619, -12.07], [0.0, 7.707, -12.07], [1.576, 1.595, -10.431], [1.502, 10.73, -10.433], [-1.6, 4.581, -10.414], [-1.476, 1.587, -10.414], [1.522, 4.641, -10.376], [1.556, 7.686, -10.376], [4.562, 4.591, -10.286], [-1.484, 7.734, -10.286], [-4.617, 6.163, -9.334], [4.635, 6.188, -9.281], [-1.556, 6.137, -9.281], [1.534, 3.096, -9.26], [-1.539, 3.084, -9.261], [1.543, 9.229, -9.26], [1.539, 6.162, -9.246], [-1.54, 9.241, -9.167], [-3.095, 6.155, -8.196], [-6.139, 6.167, -8.197], [-0.006, 6.151, -8.176], [3.084, 6.172, -8.177], [0.001, 3.084, -8.171], [-3.08, 3.082, -8.173], [0.017, 9.24, -8.146], [3.061, 3.085, -8.145], [-3.082, 4.625, -7.09], [0.004, 1.54, -7.091], [0.014, 10.792, -7.084], [-3.093, 7.688, -7.085], [-0.002, 4.619, -7.081], [3.079, 7.703, -7.082], [-0.003, 7.69, -7.079], [3.08, 4.634, -7.078], [-1.534, 10.783, -5.993], [-1.537, 1.541, -5.995], [-1.545, 7.693, -5.993], [-1.542, 4.621, -5.993], [-4.613, 4.625, -5.987], [1.535, 1.537, -5.988], [1.539, 7.694, -5.988], [1.539, 4.624, -5.988], [-1.54, 3.08, -4.904], [-1.541, 6.157, -4.901], [-4.618, 6.16, -4.896], [1.539, 3.08, -4.902], [1.539, 6.159, -4.897], [1.539, 9.238, -4.902], [-1.54, 9.238, -4.906], [4.619, 6.162, -4.901], [0.0, 0.0, -3.81], [0.0, 3.079, -3.81], [-3.079, 3.079, -3.81], [-3.079, 6.157, -3.81], [3.079, 3.079, -3.81], [3.079, 6.157, -3.81], [0.0, 6.157, -3.81], [0.0, 9.236, -3.81], [0.0, 1.539, -2.721], [0.0, 4.618, -2.721], [-3.079, 4.618, -2.721], [-3.079, 7.696, -2.721], [3.079, 4.618, -2.721], [3.079, 7.696, -2.721], [0.0, 7.696, -2.721], [0.0, 10.775, -2.721], [1.539, 10.775, -1.633], [1.539, 1.539, -1.633], [4.618, 7.696, -1.633], [-1.539, 4.618, -1.633], [-1.539, 7.696, -1.633], [4.618, 4.618, -1.633], [1.539, 4.618, -1.633], [1.539, 7.696, -1.633], [-4.618, 6.157, -0.544], [1.539, 3.079, -0.544], [-1.539, 3.079, -0.544], [-1.539, 6.157, -0.544], [-1.539, 9.236, -0.544], [4.618, 6.157, -0.544], [1.539, 6.157, -0.544], [1.539, 9.236, -0.544], [-3.079, 3.079, 0.544], [-3.079, 6.157, 0.544], [0.0, 0.0, 0.544], [0.0, 3.079, 0.544], [0.0, 6.157, 0.544], [0.0, 9.236, 0.544], [3.079, 3.079, 0.544], [3.079, 6.157, 0.544], [-3.079, 4.618, 1.633], [-3.079, 7.696, 1.633], [0.0, 1.539, 1.633], [0.0, 4.618, 1.633], [0.0, 7.696, 1.633], [0.0, 10.775, 1.633], [3.079, 4.618, 1.633], [3.079, 7.696, 1.633], [4.618, 7.696, 2.721], [-1.539, 4.618, 2.721], [-4.618, 4.618, 2.721], [1.539, 1.539, 2.721], [1.539, 4.618, 2.721], [1.539, 7.696, 2.721], [-1.539, 7.696, 2.721], [4.618, 4.618, 2.721], [-1.539, 3.079, 3.81], [-1.539, 6.157, 3.81], [-4.618, 6.157, 3.81], [1.539, 3.079, 3.81], [1.539, 6.157, 3.81], [1.539, 9.236, 3.81], [-1.539, 9.236, 3.81], [4.618, 6.157, 3.81], [0.001, -0.0, 4.9], [0.001, 3.078, 4.899], [-3.078, 3.078, 4.896], [-3.078, 6.157, 4.897], [3.079, 3.079, 4.897], [3.079, 6.157, 4.896], [-0.0, 6.158, 4.899], [0.0, 9.235, 4.9], [-3.078, 7.696, 5.985], [3.08, 7.696, 5.987], [-3.076, 4.616, 5.986], [3.078, 4.619, 5.987], [-0.0, 4.618, 5.99], [-0.001, 7.696, 5.993], [0.002, 1.539, 5.992], [0.0, 10.774, 5.993], [-1.544, 7.693, 7.079], [-1.54, 1.54, 7.078], [-4.611, 4.612, 7.077], [-4.611, 7.694, 7.078], [4.613, 4.618, 7.078], [1.543, 7.69, 7.077], [-1.54, 4.614, 7.078], [1.541, 4.616, 7.077], [-1.556, 9.235, 8.167], [-4.599, 6.151, 8.166], [4.611, 6.162, 8.169], [1.548, 9.224, 8.17], [-1.539, 6.15, 8.17], [1.539, 3.08, 8.169], [1.538, 6.153, 8.174], [-1.537, 3.076, 8.176], [-0.008, 9.225, 9.232], [0.011, 0.001, 9.231], [-0.006, 6.144, 9.261], [0.008, 3.082, 9.262], [3.073, 6.154, 9.27], [3.066, 3.079, 9.274], [-3.07, 3.072, 9.271], [-3.065, 6.147, 9.275], [0.001, 10.771, 10.274], [-0.026, 7.688, 10.328], [0.026, 1.537, 10.329], [-3.078, 7.691, 10.35], [3.054, 4.627, 10.375], [-3.052, 4.598, 10.377], [0.0, 4.613, 10.372], [3.08, 7.691, 10.381], [-1.508, 10.744, 11.398], [-4.645, 4.635, 11.4], [1.491, 7.749, 11.422], [4.669, 7.633, 11.426], [-1.548, 7.687, 11.481], [1.552, 1.537, 11.48], [1.504, 4.686, 11.523], [-1.499, 4.539, 11.525], [1.373, 9.31, 13.166], [4.774, 6.063, 13.17], [-1.52, 9.263, 13.177], [-4.639, 6.118, 13.179], [1.857, 3.121, 13.184], [-1.856, 6.102, 13.185], [1.114, 6.3, 13.252], [-1.105, 2.925, 13.255], [3.083, 7.697, 13.835], [0.004, 4.623, 15.376], [-3.614, 5.99, 15.607], [-2.534, 9.408, 15.609], [0.008, 10.774, 15.459], [4.76, 7.163, 15.649], [1.408, 8.235, 15.651], [-1.072, 7.141, 15.553], [1.082, 2.098, 15.558], [2.503, 5.612, 15.582], [-2.493, 3.625, 15.58], [4.321, 5.206, 17.608], [-3.071, 7.696, 17.688], [1.848, 10.188, 17.608], [0.647, 6.433, 17.594], [-0.636, 2.804, 17.595], [3.084, 7.695, 17.726], [1.822, 3.97, 17.615], [-5.564, 6.465, 17.571], [-0.581, 8.926, 17.571], [-1.811, 5.264, 17.614], [2.47, 5.83, 19.674], [1.23, 2.145, 19.667], [0.006, 10.773, 19.667], [-1.216, 7.088, 19.667], [-2.457, 3.402, 19.674], [4.949, 7.076, 19.669], [-2.451, 9.55, 19.664], [-3.691, 5.844, 19.663], [1.222, 8.317, 19.67], [0.007, 4.619, 19.662], [4.324, 5.226, 21.721], [-3.071, 7.696, 21.686], [1.846, 10.166, 21.719], [0.629, 6.442, 21.718], [-0.613, 2.793, 21.716], [3.087, 7.695, 21.661], [1.832, 3.982, 21.72], [-5.542, 6.469, 21.712], [-0.6, 8.92, 21.714], [-1.817, 5.251, 21.719]]}, "structure_relaxed_in_r2scan": {"lattice_angstrom": [[6.157, 6.157, 0.0], [-6.157, 6.157, 0.0], [1.542, 1.535, 38.205]], "species": ["Sc", "Sc", "Pt", "Pt", "Sc", "Sc", "Sc", "Pt", "Pt", "Pt", "Pt", "Pt", "Pt", "Pt", "Pt", "Pt", "Pt", "Pt", "Pt", "Si", "Si", "Si", "Si", "Si", "Si", "Si", "Si", "C", "C", "C", "C", "C", "C", "C", "C", "Si", "Si", "Si", "Si", "Si", "Si", "Si", "Si", "C", "C", "C", "C", "C", "C", "C", "C", "Si", "Si", "Si", "Si", "Si", "Si", "Si", "Si", "C", "C", "C", "C", "C", "C", "C", "C", "Si", "Si", "Si", "Si", "Si", "Si", "Si", "Si", "C", "C", "C", "C", "C", "C", "C", "C", "Si", "Si", "Si", "Si", "Si", "Si", "Si", "Si", "C", "C", "C", "C", "C", "C", "C", "C", "Si", "Si", "Si", "Si", "Si", "Si", "Si", "Si", "C", "C", "C", "C", "C", "C", "C", "C", "Si", "Si", "Si", "Si", "Si", "Si", "Si", "Si", "C", "C", "C", "C", "C", "C", "C", "C", "Si", "Si", "Si", "Si", "Si", "Si", "Si", "Si", "C", "C", "C", "C", "C", "C", "C", "C", "Si", "Si", "Si", "Si", "Si", "Si", "Si", "Si", "C", "C", "C", "C", "C", "C", "C", "C", "Si", "Si", "Si", "Si", "Si", "Si", "Si", "Si", "C", "C", "C", "C", "C", "C", "C", "C", "Si", "Si", "Si", "Si", "Si", "Si", "Si", "Si", "Pt", "Pt", "Pt", "Pt", "Pt", "Pt", "Pt", "Pt", "Si", "Pt", "Pt", "Pt", "Sc", "Pt", "Pt", "Sc", "Sc", "Sc", "Sc", "Pt", "Pt", "Pt", "Pt", "Pt", "Pt", "Pt", "Pt", "Pt", "Pt", "Sc", "Sc", "Sc", "Sc", "Sc", "Pt", "Pt", "Pt", "Pt", "Pt", "Pt", "Pt", "Pt", "Pt", "Pt", "Pt", "Pt", "Pt", "Pt", "Pt"], "cartesian_positions_angstrom": [[2.108, 8.107, -14.48], [0.976, 4.216, -14.48], [-4.017, 7.971, -14.516], [0.944, 10.509, -14.515], [-1.536, 9.24, -14.389], [-0.446, 0.583, -14.354], [-2.628, 5.583, -14.354], [3.316, 5.623, -14.494], [-0.233, 6.699, -14.495], [-1.536, 3.084, -14.364], [-4.616, 6.162, -12.61], [-3.043, 3.995, -12.127], [-0.038, 2.168, -12.126], [-0.091, 5.019, -12.124], [3.168, 7.3, -12.122], [-2.91, 8.053, -12.068], [-0.166, 10.426, -12.068], [3.088, 4.636, -12.07], [-0.007, 7.682, -12.07], [1.553, 1.578, -10.421], [1.526, 10.74, -10.42], [-1.567, 4.584, -10.38], [-1.511, 1.575, -10.38], [1.509, 4.632, -10.379], [1.569, 7.685, -10.378], [4.576, 4.59, -10.294], [-1.495, 7.728, -10.294], [-4.617, 6.159, -9.315], [4.632, 6.175, -9.27], [-1.554, 6.142, -9.27], [1.528, 3.092, -9.26], [-1.539, 3.08, -9.24], [1.551, 9.225, -9.259], [1.539, 6.158, -9.249], [-1.539, 9.237, -9.174], [-3.095, 6.156, -8.184], [-6.14, 6.161, -8.185], [-0.002, 6.148, -8.172], [3.08, 6.168, -8.172], [0.003, 3.078, -8.162], [-3.081, 3.08, -8.162], [0.015, 9.236, -8.147], [3.063, 3.082, -8.148], [-3.082, 4.623, -7.082], [0.004, 1.535, -7.082], [0.015, 10.785, -7.079], [-3.092, 7.689, -7.08], [-0.0, 4.617, -7.076], [3.078, 7.698, -7.075], [-0.001, 7.688, -7.076], [3.08, 4.629, -7.076], [-1.534, 10.778, -5.993], [-1.537, 1.538, -5.991], [-1.544, 7.695, -5.993], [-1.541, 4.621, -5.991], [-4.614, 4.623, -5.986], [1.536, 1.536, -5.986], [1.538, 7.693, -5.987], [1.54, 4.622, -5.987], [-1.539, 3.079, -4.902], [-1.541, 6.158, -4.9], [-4.618, 6.158, -4.894], [1.54, 3.079, -4.901], [1.539, 6.157, -4.896], [1.539, 9.236, -4.901], [-1.539, 9.236, -4.904], [4.619, 6.157, -4.9], [0.0, 0.0, -3.81], [0.0, 3.079, -3.81], [-3.079, 3.079, -3.81], [-3.079, 6.157, -3.81], [3.079, 3.079, -3.81], [3.079, 6.157, -3.81], [0.0, 6.157, -3.81], [0.0, 9.236, -3.81], [0.0, 1.539, -2.721], [0.0, 4.618, -2.721], [-3.079, 4.618, -2.721], [-3.079, 7.696, -2.721], [3.079, 4.618, -2.721], [3.079, 7.696, -2.721], [0.0, 7.696, -2.721], [0.0, 10.775, -2.721], [1.539, 10.775, -1.633], [1.539, 1.539, -1.633], [4.618, 7.696, -1.633], [-1.539, 4.618, -1.633], [-1.539, 7.696, -1.633], [4.618, 4.618, -1.633], [1.539, 4.618, -1.633], [1.539, 7.696, -1.633], [-4.618, 6.157, -0.544], [1.539, 3.079, -0.544], [-1.539, 3.079, -0.544], [-1.539, 6.157, -0.544], [-1.539, 9.236, -0.544], [4.618, 6.157, -0.544], [1.539, 6.157, -0.544], [1.539, 9.236, -0.544], [-3.079, 3.079, 0.544], [-3.079, 6.157, 0.544], [0.0, 0.0, 0.544], [0.0, 3.079, 0.544], [0.0, 6.157, 0.544], [0.0, 9.236, 0.544], [3.079, 3.079, 0.544], [3.079, 6.157, 0.544], [-3.079, 4.618, 1.633], [-3.079, 7.696, 1.633], [0.0, 1.539, 1.633], [0.0, 4.618, 1.633], [0.0, 7.696, 1.633], [0.0, 10.775, 1.633], [3.079, 4.618, 1.633], [3.079, 7.696, 1.633], [4.618, 7.696, 2.721], [-1.539, 4.618, 2.721], [-4.618, 4.618, 2.721], [1.539, 1.539, 2.721], [1.539, 4.618, 2.721], [1.539, 7.696, 2.721], [-1.539, 7.696, 2.721], [4.618, 4.618, 2.721], [-1.539, 3.079, 3.81], [-1.539, 6.157, 3.81], [-4.618, 6.157, 3.81], [1.539, 3.079, 3.81], [1.539, 6.157, 3.81], [1.539, 9.236, 3.81], [-1.539, 9.236, 3.81], [4.618, 6.157, 3.81], [0.0, -0.0, 4.902], [0.001, 3.078, 4.901], [-3.079, 3.078, 4.899], [-3.079, 6.156, 4.899], [3.079, 3.078, 4.899], [3.079, 6.158, 4.899], [-0.001, 6.157, 4.901], [-0.0, 9.236, 4.902], [-3.078, 7.696, 5.986], [3.079, 7.696, 5.987], [-3.078, 4.615, 5.988], [3.078, 4.619, 5.987], [0.0, 4.617, 5.991], [-0.002, 7.696, 5.991], [0.002, 1.538, 5.991], [0.0, 10.774, 5.993], [-1.545, 7.696, 7.081], [-1.54, 1.542, 7.077], [-4.613, 4.614, 7.081], [-4.612, 7.695, 7.081], [4.614, 4.621, 7.081], [1.541, 7.692, 7.077], [-1.541, 4.617, 7.079], [1.541, 4.617, 7.079], [-1.554, 9.238, 8.167], [-4.601, 6.153, 8.167], [4.613, 6.166, 8.168], [1.545, 9.225, 8.167], [-1.54, 6.154, 8.167], [1.541, 3.08, 8.167], [1.538, 6.154, 8.17], [-1.538, 3.079, 8.17], [-0.009, 9.228, 9.236], [0.011, 0.005, 9.236], [-0.006, 6.15, 9.257], [0.007, 3.084, 9.257], [3.073, 6.158, 9.263], [3.066, 3.079, 9.276], [-3.072, 3.075, 9.264], [-3.064, 6.155, 9.276], [0.001, 10.774, 10.282], [-0.025, 7.687, 10.332], [0.028, 1.547, 10.332], [-3.078, 7.695, 10.36], [3.054, 4.631, 10.366], [-3.053, 4.602, 10.365], [0.001, 4.617, 10.358], [3.08, 7.695, 10.37], [-1.52, 10.757, 11.392], [-4.635, 4.633, 11.392], [1.496, 7.747, 11.415], [4.663, 7.642, 11.415], [-1.545, 7.668, 11.491], [1.547, 1.566, 11.492], [1.504, 4.683, 11.499], [-1.503, 4.552, 11.499], [1.398, 9.303, 13.167], [4.766, 6.087, 13.167], [-1.521, 9.27, 13.172], [-4.63, 6.119, 13.173], [1.913, 3.179, 13.224], [-1.905, 6.057, 13.224], [1.12, 6.291, 13.272], [-1.118, 2.944, 13.271], [3.081, 7.694, 13.84], [0.004, 4.618, 15.379], [-3.607, 5.966, 15.595], [-2.541, 9.425, 15.595], [0.005, 10.774, 15.45], [4.771, 7.169, 15.626], [1.395, 8.223, 15.626], [-1.074, 7.148, 15.537], [1.081, 2.086, 15.535], [2.508, 5.625, 15.597], [-2.5, 3.608, 15.599], [4.324, 5.21, 17.601], [-3.074, 7.696, 17.665], [1.843, 10.181, 17.601], [0.645, 6.44, 17.59], [-0.636, 2.794, 17.59], [3.083, 7.696, 17.718], [1.814, 3.97, 17.616], [-5.561, 6.465, 17.564], [-0.587, 8.926, 17.564], [-1.805, 5.265, 17.616], [2.469, 5.834, 19.661], [1.229, 2.147, 19.653], [0.005, 10.775, 19.653], [-1.219, 7.088, 19.653], [-2.458, 3.401, 19.661], [4.947, 7.067, 19.668], [-2.449, 9.551, 19.656], [-3.698, 5.841, 19.656], [1.22, 8.326, 19.667], [0.005, 4.618, 19.661], [4.323, 5.218, 21.736], [-3.073, 7.696, 21.662], [1.845, 10.174, 21.736], [0.631, 6.436, 21.708], [-0.62, 2.799, 21.708], [3.084, 7.696, 21.649], [1.835, 3.976, 21.718], [-5.549, 6.475, 21.705], [-0.598, 8.916, 21.705], [-1.824, 5.258, 21.718]]}}], "notes_on_the_results": {"notes": ["the search could add or remove atoms at the chemical potentials given, as if from a reservoir, and the interface energy includes what that gained; had the two crystals been their only source, with pure elements left over, the same cells would give 2.10 J/m², or less if those elements reacted in turn"]}, "run_times": ["structure search with the learned potential PET-MAD (236 atoms): 1,276 s on 16 vCPUs (AMD EPYC).", "r²SCAN relaxation in our DFT code (236 atoms): 258 s on 16 vCPUs (AMD EPYC).", "r²SCAN single point in our DFT code (236 atoms): 1,854 s on 16 vCPUs (AMD EPYC)."]}